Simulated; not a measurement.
{"film": "amorphous Ga–Zn oxide (Ga:Zn = 5:1)", "defect": "one added H", "method": "Plane-wave PAW DFT in VASP 6.6.1, with the potentials In_d, Ga_d_GW, Zn, O and H, at 450 eV, in a periodic amorphous cell of about 72 metal atoms, made self-consistent at the one k-point (¼, ¼, ¼). Each run begins with a rough one in PBEsol, which in a charged cell gives a BRMIX warning, as it starts from neutral atoms. Every run is a single point at a structure that r²SCAN relaxed in our DFT code, in a cell that a learned potential had quenched. A defect's structure is a minimum from a search about one site. It needn't be the lowest there, nor its charge the stable one. The cell has one defect for about 100 O, and a uniform background cancels any charge. Its O are matched to the perfect film's by the least movement, which also names any vacant site, and a distance from the defect is from the nearest of that site and its H. r²SCAN and LAK are meta-GGAs, and HSE06 is a screened hybrid. A quadrupole coupling, as NMR sees it, is C_Q = eQV_zz/h, where V_zz is the largest principal value in size of the electric field gradient at the nucleus, with the atoms at rest and no spin. η is that tensor's asymmetry, from 0 to 1, and near 1 the sign of C_Q means little. Q is 2.85783 for ²H, −25.58 for ¹⁷O, 772 for ¹¹⁵In, 107 for ⁷¹Ga and 122 for ⁶⁷Zn, in mb (Pyykkö, Mol. Phys. 116, 1328, 2018), the last good to 8%. The cores are frozen, so their polarisation is left out. The atoms described are any H, any hydroxyl's O, the nearest metal to any H on metal and, where electrons are trapped, the nearby metal or pair of metals whose spheres gain most s electrons in r²SCAN. Beside an H, those must also match the metals that hold the electrons in our DFT code. If that leaves no O or no metal, the most changed one is added, which is that within 4 Å whose 1s level the defect moves most, up or down. In, Ga and Zn count as bonded to O within 2.65, 2.35 and 2.5 Å, and to H within 2.45, 2.2 and 2.25, and H to O within 1.3.", "film's_making": "The film is modelled by 8 cubic, periodic and stoichiometric cells of 174 atoms, with no surface and no hydrogen of their own. A learned potential cooled each from a melt, at 10 K/ps from 1,900 to 700 K, at no pressure. r²SCAN relaxed the cells to zero pressure, though a cube keeps a shear stress of about 1 GPa, and aged them: it put a vacancy (neutral, and +2) or a proton at each O, or a hydride beside each metal atom, relaxed, undid that and relaxed again, and kept any form that was over 0.04 eV lower with no O–O or metal–metal bond. A wider search can still find lower ones. A sputtered or ALD film isn't made so, and its structure may differ.", "known_errors": "Against PySCF's r²SCAN with all electrons in 11 small molecules, the gradients at In, Ga and Zn were on average 10 to 12% too small with the usual potentials, and 2 to 4% with semicore ones, which free the next s and p shells. With either they were about 4% too small at O, and 3% too large at H. In four cells of amorphous InGaZnO₄, semicore potentials raised In's by 10%, Ga's by 9% and Zn's by 4%. No value here is corrected for that. In five defects' cells with the usual potentials, a cutoff of 600 eV or four k-points moved an element's in r²SCAN by under 1% on average. No larger cell was tried, and no second code has repeated a film.", "lab_check": "Against seven measured couplings of Zn, Ga and O in crystalline oxides and hydroxides, r²SCAN's median miss was 20%, which misses our bar of 15%, LAK's 20% and HSE06's 18%. r²SCAN's were 20 to 26% too small at three Ga, 43% at the one Zn, and up to 17% too large at three O. With semicore potentials, which we tried afterwards, its median miss was 18%. We found none at In or H, or in a film.", "series": "Quadrupole couplings: added H atoms in amorphous Ga–Zn oxide (Ga:Zn = 5:1)", "cell": {"name": "cell 8, site 133", "atoms_with_no_defect": "Ga60 Zn12 O102", "side_Å": 12.8, "film's_density_g/cm³": 5.2}, "charge": "−1", "hydrogen_is": "a hydroxyl", "atoms_within_4_Å_of_the_defect_or_described_below,_by_their_numbers_in_this_cell,_xyz_in_Å": "H 174: 0.00 0.00 0.00; O 142: -0.33 0.29 0.91; O 119: 0.73 -0.12 -1.50; Ga 6: -1.11 2.03 0.63; Ga 37: 1.62 0.40 1.99; Zn 70: -2.26 -0.72 1.06; O 156: -1.69 1.76 -1.10; Ga 40: 2.40 0.50 -1.16; O 75: 2.58 1.17 0.58; Zn 66: -0.23 1.59 -2.47; O 133: 1.46 -1.48 2.14; Ga 56: 0.43 -1.31 -2.93; O 131: -0.43 -2.63 -1.89; O 158: 0.23 3.21 0.88; O 160: 1.37 2.47 -1.82; O 165: -2.50 -2.31 -0.13; O 116: -1.69 -2.21 2.40; Ga 50: -2.27 -2.11 -2.06; O 154: 1.03 1.62 3.24; O 155: 3.48 -1.12 -0.92; O 72: -2.46 2.48 1.79; Ga 25: 0.00 -1.92 3.43; O 167: -1.53 -1.02 -3.48; Ga 0: 1.30 3.70 -0.49; Ga 21: -3.85 1.21 1.21", "about_this_form": ["A wider search in r²SCAN has since found a lower form at this site and charge.", "Its H is bonded as at charge +1, and metals nearby trap the two further electrons. Except in Ga-rich films with no In, such forms nearly always lie over their site's form at +1 in HSE06, even with the Fermi level at the conduction edge.", "The film doesn't go back once this defect is undone, so its changes include a lasting rearrangement."], "nuclei": [{"nucleus": "²H of atom 174", "is": "a hydroxyl's H", "neighbours_(and_how_many_O_each_metal_has)": "nearest O at 1.008 and 1.67 Å; its O has Ga at 1.93 Å (4 O), Zn at 2.18 Å (3 O), Ga at 2.23 Å (5 O)", "C_Q_MHz": {"r²SCAN": 0.177, "LAK": 0.175, "HSE06": 0.177}, "η": {"r²SCAN": 0.04, "LAK": 0.04, "HSE06": 0.04}}, {"nucleus": "¹⁷O of atom 142", "is": "a hydroxyl's O", "neighbours_(and_how_many_O_each_metal_has)": "Ga at 1.93 Å (4 O), Zn at 2.18 Å (3 O), Ga at 2.23 Å (5 O); H at 1.008 Å", "from_the_defect_Å": 1.01, "in_the_perfect_film": "Ga at 1.85 Å (4 O), Ga at 1.87 Å (4 O), Zn at 1.89 Å (4 O)", "moved_from_there_Å": 0.22, "in_the_perfect_film_in_r²SCAN": {"C_Q_MHz": 6.2, "η": 0.36}, "C_Q_MHz": {"r²SCAN": -3.81, "LAK": -4.06, "HSE06": -3.86}, "η": {"r²SCAN": 0.4, "LAK": 0.34, "HSE06": 0.41}}, {"nucleus": "⁷¹Ga of atom 21", "is": "a metal with a share of the trapped electrons", "neighbours": "O at 1.85, 1.91 and 1.97 Å; nearest metal Zn at 2.51 Å", "from_the_defect_Å": 4.21, "in_the_perfect_film": "O at 1.81, 1.82, 1.85 and 1.90 Å; nearest metal Ga at 2.96 Å", "moved_from_there_Å": 0.31, "s_electrons_gained_in_r²SCAN": 0.11, "in_the_perfect_film_in_r²SCAN": {"C_Q_MHz": -17.7, "η": 0.68}, "C_Q_MHz": {"r²SCAN": -27.5, "LAK": -28.8, "HSE06": -28.7}, "η": {"r²SCAN": 0.49, "LAK": 0.48, "HSE06": 0.5}}, {"nucleus": "⁶⁷Zn of atom 70", "is": "a metal with a share of the trapped electrons", "neighbours": "O at 2.00, 2.08 and 2.18 Å; nearest metal Ga at 2.51 Å", "from_the_defect_Å": 2.6, "in_the_perfect_film": "O at 1.89, 1.96, 2.00 and 2.08 Å; nearest metal Ga at 2.83 Å", "moved_from_there_Å": 0.66, "s_electrons_gained_in_r²SCAN": 0.07, "in_the_perfect_film_in_r²SCAN": {"C_Q_MHz": -26.3, "η": 0.6}, "C_Q_MHz": {"r²SCAN": -22.4, "LAK": -23.4, "HSE06": -23.6}, "η": {"r²SCAN": 0.79, "LAK": 0.76, "HSE06": 0.74}}], "other_atoms_within_4_Å": {"columns": "the atom (and its neighbours), its distance from the defect in Å, C_Q in MHz in the perfect film in r²SCAN, the same here in r²SCAN, LAK and HSE06, and η here in r²SCAN", "rows": ["O 119 (Ga2Zn) 1.67 4.39 3.76 -3.58 -3.87 0.99", "Ga 6 (4 O) 2.39 10.0 14.3 14.4 15.1 0.65", "Ga 37 (5 O, was 4 O) 2.59 9.8 26.3 26.8 27.3 0.33", "O 156 (Ga2Zn) 2.68 4.48 4.82 4.39 5.05 0.90", "Ga 40 (5 O) 2.71 -24.9 -25.5 -25.8 -26.8 0.36", "O 75 (Ga3) 2.89 5.99 5.68 5.40 5.84 0.69", "Zn 66 (5 O, was 4 O) 2.95 17.6 -19.5 -19.9 -20.2 0.92", "O 133 (Ga3) 2.99 5.82 6.05 5.74 6.17 0.10", "Ga 56 (5 O) 3.24 -15.2 -15.9 -16.0 -16.4 0.45", "O 131 (Ga3) 3.26 5.32 5.32 4.92 5.51 0.52", "O 158 (Ga2Zn) 3.34 5.62 5.60 5.23 5.75 0.44", "O 160 (Ga2Zn2) 3.36 -2.78 -2.91 -2.79 -3.01 0.90", "O 165 (Ga2Zn2) 3.41 2.17 -1.06 -0.99 -1.15 0.85", "O 116 (Ga2Zn2) 3.67 -3.07 -3.11 -3.01 -3.25 0.16", "Ga 50 (5 O) 3.72 20.5 21.6 21.8 22.2 0.33", "O 154 (Ga2Zn) 3.76 5.32 4.90 4.68 4.99 0.55", "O 155 (Ga3) 3.77 5.97 6.16 5.79 6.33 0.09", "O 72 (Ga3) 3.92 5.71 5.27 -4.86 5.51 0.96", "Ga 25 (5 O) 3.93 7.5 -4.2 -4.4 -4.2 0.86", "O 167 (Ga3) 3.93 2.56 2.30 2.18 2.34 0.84", "Ga 0 (4 O) 3.96 12.1 10.5 10.6 11.0 0.73"]}, "run_times": ["r²SCAN ground state, with core levels and field gradients, in VASP, 2 runs (174 to 175 atoms): 444 to 838 s each on 16 vCPUs (Intel Xeon).", "LAK ground state, with core levels and field gradients, in VASP (175 atoms): 592 s on 16 vCPUs (Intel Xeon).", "HSE06 ground state, with core levels and field gradients, in VASP (175 atoms): 4,046 s on 16 vCPUs (AMD EPYC)."]}